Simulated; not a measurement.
{"formula": "Sr2AgSb2", "space_group": "C2/m", "property": "optical response and colour of a metal", "method": {"name": "r²SCAN+rVV10", "program": "dft", "known_error": "In our tests on 21 metals, its reflectance near 633 nm missed the measured one by 4 percentage points in the median, but by 19 to 28 in copper, TiN and AuAl₂, and in an earlier test by 38 in VN."}, "notes": ["The spectrum is that of independent particles, without local fields or spin–orbit coupling. The free electrons' damping isn't calculated, but taken as 0.1 eV. The transitions between bands are smeared by 0.1 eV, and their lifetimes, which would smooth peaks and dips, are left out.", "A reflectance is a flat surface's at normal incidence, and the colour is that of its mirror reflection in daylight. They and ε are means over polarisations. The film is free-standing and has that mean ε, and the sunlight is AM1.5G. The sphere is far smaller than the wavelength, and a value for a range is a mean over photon energy.", "r²SCAN+rVV10 puts the filled d bands of Ag too high, so any transitions from them begin too low, in a true metal by some tenths of an eV."], "caution": "Some of these results are doubtful; see the notes after them.", "values": {"unscreened_plasma_energy_of_free_electrons_eV": null, "polarisation_of_plasmon_and_onset": "none, as they are those of the mean ε", "lowest_plasmon_eV": null, "interband_onset_eV": 0.83, "reflectance_percent": {"450 nm": 42, "550 nm": 45, "633 nm": 44, "650 nm": 43}, "permittivity_at_633_nm": {"ε1": 16, "ε2": 14}, "interband_ε2": {"0.5 eV": 0.42, "0.75 eV": 0.8, "1 eV": 2.1, "1.25 eV": 6.5, "1.5 eV": 6.5, "2 eV": 15, "3 eV": 12, "5 eV": 6.7}, "colour_CIELAB": {"L*": 72, "a*": -2, "b*": 2, "C*": 3}, "sunlight_absorbed_by_an_opaque_piece_percent": 60, "daylight_through_a_10_nm_film_percent": 26, "width_of_hyperbolic_range_eV": 0.0, "absorption_of_a_small_sphere_in_water_um2_per_um3": {"400 to 700 nm": 12, "700 to 1350 nm": 2.0}, "mean_interband_ε2_from_800_to_2500_nm": 3.4}, "structure": {"cell": {"a": 12.184, "b": 4.68, "c": 11.872, "beta": 113.36}, "sites": [["Sr", "4i", 0.0787, 0, 0.4024], ["Sr", "4i", 0.3112, 0, 0.8486], ["Ag", "4i", 0.414, 0, 0.182], ["Sb", "4i", 0.0604, 0, 0.9193], ["Sb", "4i", 0.3339, 0, 0.3655]], "relaxed_in": "r²SCAN+rVV10", "starting_structure": "a calculated one from the Alexandria database"}, "ground_state": {"method": "r²SCAN+rVV10", "program": "dft", "energy_above_hull_meV_per_atom": 87, "magnetic_order": "none"}, "notes_on_the_results": {"notes": ["In this method it is a semimetal, whose few free carriers depend on how the Fermi level is smeared. Their plasma energy comes out about 0.7 eV (0.9 along b, 0.6 at 18° from c and 0.4 at 41° from a), which is too rough to count as a value, and the plasmon gets none either.", "Up to 8 eV, the mean ε₂ of the transitions between bands has a local peak of 18 at 2.3 eV. It first reaches 1 at 0.83 eV.", "At 633 nm, by axis, ε is 12 + 12i at 36° from a, 16 + 11i along b and 21 + 21i at 12° from c. Depending on the polarisation, the reflectance runs from 39 to 51%, a contrast of 11 points by the unrounded values.", "The absorption of a small sphere of it in water has no strong, clear peak between 0.5 and 5 eV, but rises to 71 μm² per μm³ by 5 eV. The sphere's plasmon needs ε₁ near −3.5 and a small ε₂.", "From 2.50 eV to 5.71 eV, ε₁ is negative for one polarisation and positive for another. But to count as hyperbolic it has to be larger in size than ε₂ in both, and no such range is 0.05 eV wide. Within that stretch it comes nearest at 3.56 eV, where ε is −4.0 + 9.1i at 28° from c and 4.1 + 7.5i at 52° from a.", "The remaining notes are on the crystal's structure and ground state.", "The ground state's bands, in r²SCAN+rVV10, touch or overlap only slightly, and that functional can close a real gap."]}, "run_times": {"this_property": ["r²SCAN+rVV10 single point with independent-particle optics (10 atoms, 240 k-points, 173 bands, k·p interpolation between the k-points): 52 s on 16 vCPUs (AMD EPYC)."]}}